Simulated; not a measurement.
{"formula": "RhSbTe", "space_group": "Pca2_1", "property": "Bader charges", "method": {"name": "r²SCAN, with Bader's analysis of the density", "program": "our DFT code", "known_error": "In our tests on over 100 crystals, our DFT code's and VASP's mean charges of an element differed by 0.01 e in the median, and by about 0.3 e at most, in perchlorates, where our DFT code's match a calculation with all the electrons."}, "notes": ["A Bader charge is not an oxidation state: in a salt it's usually smaller, and in an alloy it also counts how the atoms share the space.", "Our own script averages the atoms' charges, and gives any maximum of the density on a bond between two like atoms of a non-metal or metalloid to those atoms.", "The values leave out spin–orbit coupling."], "caution": "The crystal's structure or ground state is in some doubt; see the notes after the results.", "values": {"mean_charges_e": {"Rh": -0.38, "Sb": 0.44, "Te": -0.07}, "mean_basin_volumes_Å3": {"Rh": 18.7, "Sb": 22.6, "Te": 25.7}}, "structure": {"cell": {"a": 6.448, "b": 6.459, "c": 6.443}, "sites": [["Rh", "4a", 0.0033, 0.2466, 0], ["Sb", "4a", 0.1278, 0.1199, 0.371], ["Te", "4a", 0.1249, 0.6271, 0.1235]], "relaxed_in": "r²SCAN", "starting_structure": "a calculated one from the Alexandria database"}, "ground_state": {"method": "r²SCAN", "program": "our DFT code", "energy_above_hull_meV_per_atom": 0, "magnetic_order": "none"}, "notes_on_the_results": {"notes": ["The remaining notes are on the crystal's structure and ground state.", "Without spin–orbit coupling, a narrow gap in r²SCAN of a compound of Sb, Te, Hg or Tl can be too wide as well as too narrow."]}, "run_times": {"this_property": ["Our DFT code, r²SCAN single point with Bader charges (12 atoms, 128 k-points): 42 s on 4 vCPUs (AMD EPYC)."]}}